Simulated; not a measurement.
{"formula": "Cu4Au5Ga2", "space_group": "C2/m", "property": "plasma frequency and Fermi velocity", "method": {"name": "r²SCAN", "program": "The DFT code and BoltzTraP2 26.3.1", "known_error": "In our tests on 28 metals, its plasma frequencies missed the measured ones by 13% in the median and were mostly too high, most of all in the magnets Fe and FeSn, at 1.7 and 2.6 times the measured."}, "notes": ["BoltzTraP2 interpolated the bands from 7948 irreducible k-points. The sums over the Fermi surface are at 300 K, without spin–orbit coupling. The plasma frequency is Drude's, unscreened. All electrons are taken to have one mean free path λ, which isn't calculated. Correlations that make electrons heavier are left out."], "structure": {"cell": {"a": 8.869, "b": 3.812, "c": 10.018, "beta": 102.89}, "sites": [["Cu", "4i", 0.163, 0, 0.2653], ["Cu", "4i", 0.4471, 0, 0.1847], ["Au", "2a", 0, 0, 0], ["Au", "4i", 0.2716, 0, 0.8943], ["Au", "4i", 0.3681, 0, 0.5587], ["Ga", "4i", 0.0986, 0, 0.6451]], "relaxed_in": "r²SCAN", "starting_structure": "a calculated one from the Alexandria database"}, "values": {"plasma_frequency_eV": 6.38, "rms_fermi_velocity_1e5_m_per_s": 9.21, "resistivity_times_mean_free_path_1e-16_ohm_m2": 11.6, "lowest_plasma_frequency_eV": 6.13, "highest_plasma_frequency_eV": 6.51, "resistivity_times_mean_free_path_along_best_axis_1e-16_ohm_m2": 10.9, "resistivity_times_mean_free_path_along_worst_axis_1e-16_ohm_m2": 12.5}, "ground_state": {"method": "r²SCAN", "program": "dft", "energy_above_hull_meV_per_atom": 41, "magnetic_order": "none"}, "notes_on_the_results": {"notes": ["The plasma frequency is 6.51 eV at 5° from a, 6.50 along b and 6.13 at 5° from the normal to the ab plane, with a root mean square of 6.38. On their own k-mesh, these sums have 0.28 states per eV and atom at the Fermi level.", "The resistivity times λ is 10.9 × 10⁻¹⁶ Ω m² along b, 11.6 at 2° from a and 12.5 at 2° from the normal to the ab plane, with a harmonic mean of 11.6."]}, "run_times": {"this_property": ["r²SCAN single point with band energies, 20 runs (11 atoms, 300 k-points): from 17 s (bands at 134 k-points) to 36 s (bands at 883 k-points) on 16 vCPUs (AMD EPYC), summing to 9.2 min.", "BoltzTraP2, band interpolation and Boltzmann transport, 4 runs (11 atoms, 6 bands): from 11 s (390 irreducible k-points) to 46 s (2,717 irreducible k-points) on 4 vCPUs (AMD EPYC), summing to 83 s.", "BoltzTraP2, band interpolation and Boltzmann transport (11 atoms, 6 bands, 7,948 irreducible k-points): 2.8 min on 32 vCPUs (AMD EPYC).", "Together these used 4.1 vCPU-hours."]}}